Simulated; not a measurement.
{"formula": "TaCuSi", "space_group": "Pnma", "property": "optical response and colour of a metal", "method": {"name": "r²SCAN", "program": "dft", "known_error": "In our tests on 21 metals, its reflectance near 633 nm missed the measured one by 4 percentage points in the median, but by 19 to 28 in copper, TiN and AuAl₂, and in an earlier test by 38 in VN."}, "notes": ["The spectrum is that of independent particles, without local fields or spin–orbit coupling. The free electrons' damping isn't calculated, but taken as 0.1 eV. The transitions between bands are smeared by 0.1 eV, and their lifetimes, which would smooth peaks and dips, are left out.", "A reflectance is a flat surface's at normal incidence, and the colour is that of its mirror reflection in daylight. They and ε are means over polarisations. The film is free-standing and has that mean ε, and the sunlight is AM1.5G. The sphere is far smaller than the wavelength, and a value for a range is a mean over photon energy.", "r²SCAN puts the filled d bands of Cu too high, so any transitions from them begin too low, in a true metal by some tenths of an eV.", "The lowest plasmon is taken as the first energy at which ε₁ rises through zero with an ε₂ under 2, or under 5 if that zero is sharp. The strongest peak of energy loss can lie far higher. Over 8 eV ε₁ often grazes zero, so the plasmon can be many eV wide, and another zero could have counted. Its energy hasn't been tested against measurement."], "structure": {"cell": {"a": 6.237, "b": 3.677, "c": 7.202}, "sites": [["Ta", "4c", 0.0153, 0.25, 0.1689], ["Cu", "4c", 0.1575, 0.25, 0.5726], ["Si", "4c", 0.2822, 0.25, 0.8808]], "relaxed_in": "r²SCAN", "starting_structure": "a calculated one from the Open Quantum Materials Database"}, "values": {"unscreened_plasma_energy_of_free_electrons_eV": 2.27, "least_unscreened_plasma_energy_over_polarisations_eV": 2.15, "polarisation_of_plasmon_and_onset": "along a", "lowest_plasmon_eV": 20.65, "interband_onset_eV": null, "reflectance_percent": {"450 nm": 47, "550 nm": 48, "633 nm": 47, "650 nm": 48}, "permittivity_at_633_nm": {"ε1": 5.4, "ε2": 16}, "interband_ε2": {"0.5 eV": 71, "0.75 eV": 51, "1 eV": 34, "1.25 eV": 28, "1.5 eV": 23, "2 eV": 16, "3 eV": 16, "5 eV": 11}, "colour_CIELAB": {"L*": 75, "a*": -1, "b*": 0, "C*": 1}, "sunlight_absorbed_by_an_opaque_piece_percent": 47, "daylight_through_a_10_nm_film_percent": 25, "width_of_hyperbolic_range_eV": 0.0, "absorption_of_a_small_sphere_in_water_um2_per_um3": {"400 to 700 nm": 13, "700 to 1350 nm": 5.2}, "mean_interband_ε2_from_800_to_2500_nm": 39}, "ground_state": {"method": "r²SCAN", "program": "dft", "energy_above_hull_meV_per_atom": 15, "magnetic_order": "none"}, "notes_on_the_results": {"notes": ["The free electrons' plasma energy is 2.27 eV (2.4 along a, 2.1 along b and 2.2 along c). The plasmon is given for light polarised along a, where the crystal conducts best. That polarisation's ε₁ first rises through zero at 0.28 eV, but with an ε₂ of 121 that is too damped to count as a plasmon. The lowest zero that is sharp, or has little loss, is the plasmon at 20.65 eV.", "For light polarised along a, the ε₂ of the transitions between bands is already over 1 at 0.3 eV, the lowest energy that is looked at, so no onset is given. A clear window, in which it stays under 1 just above the plasmon, is looked for only where the plasmon lies under 5 eV.", "At 633 nm, depending on the polarisation, it reflects 49% along a, 43% along b and 48% along c, a contrast of 7 points by the unrounded values.", "The absorption of a small sphere of it in water has no strong, clear peak between 0.5 and 5 eV, but rises to 40 μm² per μm³ by 5 eV. The sphere's plasmon needs ε₁ near −3.5 and a small ε₂.", "From 0.68 eV to 1.42 eV, ε₁ is negative for one polarisation and positive for another, and that is the widest of several such stretches. But to count as hyperbolic it has to be larger in size than ε₂ in both, and no such range is 0.05 eV wide. Within that stretch it comes nearest at 0.73 eV, where ε is 3.6 + 56i along a, 2.6 + 43i along b and −4.1 + 63i along c."]}, "run_times": {"this_property": ["r²SCAN single point with independent-particle optics (12 atoms, 360 k-points, 72 empty bands, k·p interpolation between the k-points): 68 min on 4 vCPUs (Intel Xeon 6975P-C)."]}}